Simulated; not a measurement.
{"formula": "LaNb4O6", "space_group": "P4/mmm", "property": "phonon spectrum", "method": {"name": "harmonic phonons by finite displacements in r²SCAN", "program": "Our DFT code for the forces and phonopy 4.13 for the interpolation, with our own scripts for the force constants and sums", "known_error": "In our tests of r²SCAN, 11 of 136 crystals with a measured structure had an imaginary mode, and in 7 crystals whose lowest mode was at 20i to 73i cm⁻¹, VASP's lay within 9 cm⁻¹ of it."}, "notes": ["The force constants are from frozen waves at 8 distinct wavevectors, on a superlattice that is at least 11 Å across.", "The electrons are smeared by 0.15 eV, which weakens any anomaly that comes from the Fermi surface.", "The zone's boundary is listed only where a wave doubles the cell.", "In a metal an imaginary mode can depend on the functional: in our test on a compound without moments, one of about 70i cm⁻¹ in r²SCAN was a real 75 in PBEsol.", "The k-points can move a metal's low modes far: in our tests a denser mesh raised one by half in one metal, and made a large imaginary one real in another.", "The dispersion's lines are in the reciprocal axes of the conventional cell, and run from Γ up to the wave that doubles the primitive cell. A point with * is interpolated, which is least sure for the lowest branches, and can make a real mode imaginary.", "A negative frequency is an imaginary one."], "caution": "Some of these results are doubtful; see the notes after them.", "values": {"has_imaginary_modes": true, "most_imaginary_frequency_cm-1": -104, "most_imaginary_at": "A", "highest_frequency_cm-1": 679, "optical_frequencies_at_gamma_cm-1": [-76, -76, 89, 137, 144, 144, 166, 166, 194, 194, 199, 213, 213, 261, 268, 305, 305, 314, 314, 391, 412, 419, 474, 517, 517, 518, 518, 533, 533, 674], "frequencies_at_zone_boundary_cm-1": {"A": [-104, -104, 54, 91, 91, 141, 165, 166, 179, 206, 206, 217, 223, 258, 258, 276, 276, 293, 293, 327, 345, 378, 422, 422, 447, 447, 547, 565, 568, 570, 617, 617, 679], "M": [-78, -78, 55, 150, 156, 156, 157, 157, 166, 167, 171, 219, 223, 258, 258, 285, 287, 290, 290, 329, 359, 366, 413, 413, 451, 451, 548, 555, 565, 588, 616, 616, 671], "Z": [-73, -73, 62, 62, 75, 104, 104, 124, 160, 187, 187, 195, 198, 198, 205, 207, 207, 297, 309, 309, 312, 312, 387, 411, 412, 478, 517, 517, 525, 525, 528, 528, 671], "R": [-26, 20, 62, 84, 104, 159, 165, 165, 170, 183, 210, 234, 234, 238, 241, 262, 264, 272, 291, 298, 320, 336, 399, 436, 441, 466, 512, 515, 523, 524, 527, 626, 671], "X": [19, 63, 89, 95, 127, 138, 138, 169, 181, 185, 201, 219, 240, 241, 248, 262, 264, 272, 282, 296, 328, 329, 407, 421, 451, 459, 516, 516, 517, 523, 532, 625, 668]}, "dispersion_cm-1": {"(ζ, 0, 0)": {"ζ = 0": [-76, -76, 0, 0, 0, 89, 137, 144, 144, 166, 166, 194, 194, 199, 213, 213, 261, 268, 305, 305, 314, 314, 391, 412, 419, 474, 517, 517, 518, 518, 533, 533, 674], "ζ = 1/4*": [-50, 26, 62, 70, 91, 131, 150, 159, 172, 176, 198, 203, 223, 224, 227, 231, 272, 279, 286, 294, 313, 315, 400, 418, 429, 469, 518, 519, 521, 525, 535, 577, 671], "ζ = 1/2": [19, 63, 89, 95, 127, 138, 138, 169, 181, 185, 201, 219, 240, 241, 248, 262, 264, 272, 282, 296, 328, 329, 407, 421, 451, 459, 516, 516, 517, 523, 532, 625, 668]}, "(ζ, ζ, 0)": {"ζ = 0": [-76, -76, 0, 0, 0, 89, 137, 144, 144, 166, 166, 194, 194, 199, 213, 213, 261, 268, 305, 305, 314, 314, 391, 412, 419, 474, 517, 517, 518, 518, 533, 533, 674], "ζ = 1/4": [-70, 57, 63, 110, 125, 133, 159, 167, 182, 196, 208, 211, 230, 233, 240, 261, 262, 279, 288, 290, 321, 336, 405, 416, 438, 466, 525, 535, 537, 545, 574, 580, 669], "ζ = 1/2": [-78, -78, 55, 150, 156, 156, 157, 157, 166, 167, 171, 219, 223, 258, 258, 285, 287, 290, 290, 329, 359, 366, 413, 413, 451, 451, 548, 555, 565, 588, 616, 616, 671]}, "(0, 0, ζ)": {"ζ = 0": [-76, -76, 0, 0, 0, 89, 137, 144, 144, 166, 166, 194, 194, 199, 213, 213, 261, 268, 305, 305, 314, 314, 391, 412, 419, 474, 517, 517, 518, 518, 533, 533, 674], "ζ = 1/4*": [-74, -74, 37, 37, 61, 98, 125, 125, 146, 178, 178, 196, 196, 202, 211, 211, 227, 289, 306, 306, 313, 313, 389, 412, 415, 476, 517, 517, 521, 521, 532, 532, 672], "ζ = 1/2": [-73, -73, 62, 62, 75, 104, 104, 124, 160, 187, 187, 195, 198, 198, 205, 207, 207, 297, 309, 309, 312, 312, 387, 411, 412, 478, 517, 517, 525, 525, 528, 528, 671]}}, "density_of_states": {"bin_width_cm-1": 40, "percent_of_modes": [1, 6, 4, 6, 11, 12, 8, 10, 4, 1, 7, 5, 2, 12, 2, 2, 3], "percent_imaginary": 4.2}, "mean_frequency_cm-1": null, "zero_point_energy_meV_per_atom": null, "vibrational_entropy_J_per_K_mol_atoms": null, "isochoric_heat_capacity_J_per_K_mol_atoms": null}, "structure": {"cell": {"a": 4.191, "c": 7.961}, "sites": [["La", "1a", 0, 0, 0], ["Nb", "2e", 0, 0.5, 0.5], ["Nb", "2h", 0.5, 0.5, 0.2558], ["O", "1b", 0, 0, 0.5], ["O", "1c", 0.5, 0.5, 0], ["O", "4i", 0, 0.5, 0.2278]], "relaxed_in": "r²SCAN", "starting_structure": "a calculated one, made by putting other elements into a structure from the Materials Project or the Crystallography Open Database and relaxing it with the learned potential PET-OMat"}, "ground_state": {"method": "r²SCAN", "program": "our DFT code", "energy_above_hull_meV_per_atom": 81, "magnetic_order": "none"}, "notes_on_the_results": {"notes": ["The imaginary modes weren't calculated again with more k-points, although too few can make one where the bands are steep.", "There are imaginary modes at 7 of the 8 wavevectors that were calculated. The lowest calculated mode is 104i cm⁻¹ at A. It has 51% of its kinetic energy on O and 43% on La, and moves the atoms mostly perpendicular to c. O moves furthest. So the crystal, as calculated, would distort at 0 K, unless zero-point motion prevents it. Heat can make such a structure stable, which harmonic phonons can't show.", "The sums over the modes don't count as values, since they need every mode to be real. With every imaginary mode, which is 4.2% of all, taken as a real one of the same size, the sums over the zone give a mean frequency of 304 cm⁻¹, a zero-point energy of 56.6 meV per atom, and at 298 K an entropy of 23.1 and a heat capacity of 20.3 J/(K·mol of atoms). The lowest gap in the spectrum runs from 378 to 387 cm⁻¹.", "It's calculated as a metal, without LO–TO splitting, so if the real crystal has a gap, the top of each band of modes may be too low."]}, "run_times": {"this_property": ["Our DFT code, r²SCAN single point (11 atoms, 864 k-points): 32 s on 4 vCPUs (Intel Xeon).", "Our DFT code, r²SCAN single point, 46 runs: from 18 s (11 atoms, 864 k-points) to 5.5 min (44 atoms, 216 k-points) on 16 vCPUs, summing to 65 min.", "phonopy, phonon spectrum and thermal properties from given force constants (11 atoms): 2 s on 4 vCPUs (Intel Xeon).", "phonopy, phonon density of states from given force constants (11 atoms): 1 s on 4 vCPUs (AMD EPYC).", "phonopy, phonon dispersion from given force constants (11 atoms): 1 s on 4 vCPUs (Intel Xeon).", "Together these used 17 vCPU-hours."]}}